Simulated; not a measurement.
{"formula": "Ba6SnN2", "space_group": "C2/c", "property": "Bader charges", "method": {"name": "r²SCAN+rVV10, with Bader's analysis of the density", "program": "our DFT code", "known_error": "In our tests on over 100 crystals, our DFT code's and VASP's mean charges of an element differed by 0.01 e in the median, and by about 0.3 e at most, in perchlorates, where our DFT code's match a calculation with all the electrons."}, "notes": ["Sites are numbered by element in the order of the structure's list, and are given only where an element's atoms differ by 0.05 e or more.", "A Bader charge is not an oxidation state: in a salt it's usually smaller, and in an alloy it also counts how the atoms share the space.", "Our own script averages the atoms' charges, and gives any maximum of the density on a bond between two like atoms of a non-metal or metalloid to those atoms.", "Electrons between the atoms, as in an electride, count as an atom's unless the density has a maximum there.", "The values leave out spin–orbit coupling."], "caution": "The crystal's structure or ground state is in some doubt; see the notes after the results.", "values": {"mean_charges_e": {"Ba": 0.96, "Sn": -2.17, "N": -1.79}, "charges_of_unlike_sites_e": {"Ba1": 0.72, "Ba2": 1.11, "Ba3": 1.05}, "mean_basin_volumes_Å3": {"Ba": 37.0, "Sn": 71.3, "N": 19.2}}, "structure": {"cell": {"a": 14.738, "b": 13.518, "c": 6.957, "beta": 106.99}, "sites": [["Ba", "8f", 0.1134, 0.1022, 0.0753], ["Ba", "8f", 0.1276, 0.4276, 0.763], ["Ba", "8f", 0.2297, 0.1394, 0.6483], ["Sn", "4e", 0, 0.3238, 0.25], ["N", "8f", 0.2352, 0.0093, 0.3808]], "relaxed_in": "r²SCAN+rVV10", "starting_structure": "a calculated one from the Alexandria database"}, "ground_state": {"method": "r²SCAN+rVV10", "program": "our DFT code", "energy_above_hull_meV_per_atom": 72, "magnetic_order": "none"}, "notes_on_the_results": {"notes": ["The remaining notes are on the crystal's structure and ground state.", "No moments are counted, by the atomic spheres and the net moment, but the run that gives the ground state's energy is spin-polarised, which the real crystal may not be. Its spin density's absolute value adds up to 0.16 μB per atom. Other results here may be for a state without spin."]}, "run_times": {"this_property": ["Our DFT code, r²SCAN+rVV10 single point with Bader charges (18 atoms, 144 k-points, spin-polarised): 1.8 min on 16 vCPUs (Intel Xeon)."]}}